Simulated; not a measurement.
{"step": "Co(iPr-dad)2* → Co(CH3CH(CH3)NCHCNCH(CH3)CH3)(iPr-dad)* + H*", "abbreviations": {"iPr-dad": "1,4-diisopropyl-1,4-diazabutadiene, C8H16N2"}, "face": "CoSi₂(111)", "about": "Part of a network of reactions for the thermal atomic layer deposition of CoSi2 on itself. The slab was cut from the crystal at rev-vdW-DF2's lattice (a = 5.349 Å), and is 10.7 Å thick, with its lowest 50% of atoms held and Si outermost. In rev-vdW-DF2 it had the lowest surface energy of 18 endings of 9 low-index faces that aren't polar, each in its smallest cell, at chemical potentials midway between those of the film's equilibria with its two neighbouring solids. In rev-vdW-DF2's tests of this slab with Cl, CO and an adatom, a finer k-mesh than the energies' moved an energy of adsorption by up to 0.02 eV (1.6%), a wider cell (where the site was the same) by 0.01 eV (1.2%), and more held layers by 0.09 eV (7.5%), where the percentages are of those energies' mean size.", "method": "Plane-wave PAW DFT in our DFT code. rev-vdW-DF2 made the structures and vibrations, from starts that learned potentials proposed, and r²SCAN+rVV10, optB88-vdW and RPBE are single points on those structures. optB88-vdW is close kin to rev-vdW-DF2, so their agreement shows little, and RPBE has no dispersion, so it binds large fragments too weakly. A star marks what is adsorbed. Each fragment is alone in its cell on a clean face, where a film that grows is crowded and rough. Energies are electronic, with no zero-point energy unless they say so. The slab is Co48Si96, with its lowest 72 atoms held, in a cell of 1.49 nm² by 32.5 Å, with a dipole correction. Its k-mesh is 2×2 shifted for structures and 3×3 shifted for energies, which are extrapolated from a Gaussian smearing of 0.2 eV. Each energy had a search for lower electronic states. rev-vdW-DF2's also tested for a magnet, and the other methods have spin only where it found one. Wavenumbers are with the slab held still, so by the reduced mass the stretch of a bond to one of its atoms is too low, by up to about half where that atom is much the lighter. Reactants and products are each at their lowest found, and apart, from runs that aren't among those timed here. For a metal complex that any cycle doses, a whole silane, H2, O2, O3 and N2O, that is only among the forms in which it lands from the gas. Free molecules and solids were relaxed in rev-vdW-DF2 too, in cells and meshes of their own, and each method has one cutoff for them and the slab. Atoms count as bonded within 1.22 times the sum of their covalent radii plus 0.1 Å, and hollows of different stacking aren't told apart.", "search": "The learned potential PET-MAD began 18 scans and 40 guesses with the bonds half made, and refined the lowest, which it also tried at 24 other places. Another learned potential climbed from 32 copies of the lowest tops. DFT tried 4 of the lowest paths, and a lower one may exist. Moves between sites and conformers are taken to be faster than the step. One calculator jumped between all these structures, which is the likely cause of any warning on its trajectory's energy.", "known_errors": ["Against 15 barriers of small molecules on Ru, Rh, Ir and NiAl, derived from measurements (three are those of functionals that match molecular beams, one of them RPBE), the mean absolute error was 0.41 eV (46% of the mean size) in rev-vdW-DF2, 0.50 (55%) in r²SCAN+rVV10, 0.35 (39%) in optB88-vdW and 0.16 (18%) in RPBE. On average rev-vdW-DF2 put the 7 from the gas 0.56 eV (77%) too low, the 5 splittings on the surface 0.29 eV (31%) too low and the 3 recombinations 0.28 eV (22%) too high. In rev-vdW-DF2, 29 differences between them of over 0.2 eV (0.87 on average) were 58% off, and 86% had the right sign. So rev-vdW-DF2 missed our pass mark (0.2 eV and 25%, with differences under 50% off and 85% right in sign). RPBE met it. Trends between faces are barely tested. No measured case had a halogen, a precursor or a large ligand, or was on Mo or a silicide.", "In all 26 whole reactions that were checked against tabulated enthalpies (of metal halides, carbonyls and RuO₄), all four methods put the way from the gaseous precursor to the film too far uphill, by a mean 1.6 to 1.9 eV a molecule (47% to 57% of the mean size). Their spread doesn't show this error, and how it's shared among the steps is unknown.", "A random 162 steps were searched again on PET-MAD alone, about three times as hard and from another seed. In rev-vdW-DF2 its top was over 0.1 eV lower (about 14% of a typical barrier) in 24, and that much higher in 11. Only 10 of the lower ones were converged saddles that lead to the products, and those were at most 0.5 eV lower.", "As a test of the program alone, VASP made r²SCAN+rVV10 single points on the same structures for 1099 steps of smaller fragments without spin. Its barriers differed from our DFT code's by a mean 0.004 eV (0.6% of their mean size), and by at most 0.03."], "outcome": "The top is a saddle that was converged on DFT's forces, with a negative curvature along its mode. DFT relaxations from its two sides gave the structures before and after it. Those could stop at 0.05 eV/Å, so either may be a shelf and no true minimum.", "top_above_the_reactants_eV": {"rev-vdW-DF2": 0.79, "r²SCAN+rVV10": 0.85, "optB88-vdW": 0.92, "RPBE": 0.95, "range": "0.16 eV, 18% of their mean size (0.13 eV without RPBE)"}, "top_above_the_free_molecule_eV": {"rev-vdW-DF2": -0.71, "r²SCAN+rVV10": -0.59, "optB88-vdW": -0.78, "RPBE": 1.35, "range": "2.13 eV, 248% of their mean size (0.19 eV without RPBE)", "signs": "differ, but only by RPBE's"}, "reaction_energy_eV": {"rev-vdW-DF2": -2.63, "r²SCAN+rVV10": -2.79, "optB88-vdW": -2.33, "RPBE": -1.15, "range": "1.64 eV, 74% of their mean size (0.46 eV without RPBE)", "signs": "agree"}, "rates": {"about": "By transition-state theory, at kT/h over the highest in free energy of the top and the two sides, with no tunnelling, diffusion or count of equivalent paths. Where two fragments meet, a constant is per site, and is to be multiplied by both coverages. The adsorbate's atoms vibrate harmonically on a rigid slab, with imaginary modes and those under 50 cm⁻¹ raised to that, which understates the entropy of what is loosely bound.", "°C": [200, 300, 400], "forward": {"rev-vdW-DF2_zero_point_change_to_the_top_eV": -0.18, "rev-vdW-DF2_prefactor_over_the_top_at_300_°C_per_s": "3.7e+12", "log10_rate_constant_per_s": {"rev-vdW-DF2": [6.0, 7.2, 8.1], "r²SCAN+rVV10": [5.4, 6.7, 7.6], "optB88-vdW": [4.6, 6.1, 7.1], "RPBE": [4.4, 5.8, 6.9], "range": [1.6, 1.4, 1.2], "range_without_RPBE": [1.4, 1.1, 1.0]}}, "backward": {"rev-vdW-DF2_zero_point_change_to_the_top_eV": -0.04, "rev-vdW-DF2_prefactor_over_the_top_at_300_°C_per_s": "3.9e+14", "log10_rate_constant_per_s": {"rev-vdW-DF2": [-21.6, -15.2, -10.7], "r²SCAN+rVV10": [-23.9, -17.1, -12.4], "optB88-vdW": [-19.7, -13.7, -9.4], "RPBE": [-7.5, -3.6, -0.8], "range": [16.4, 13.5, 11.6], "range_without_RPBE": [4.2, 3.4, 3.0]}}, "from_the_gas": {"about": "Of an ideal gas that is trapped at every collision, and then either leaves or takes this step, on 15 sites a nm².", "collisions_per_site_and_s_at_10_Pa": [4400.0, 4000.0, 3700.0], "log10_chance_per_collision": {"rev-vdW-DF2": [-0.1, -0.8, -1.7], "r²SCAN+rVV10": [-0.7, -1.7, -2.5], "optB88-vdW": [0.0, -0.3, -1.1], "RPBE": [-21.3, -18.9, -17.1], "range": [21.3, 18.6, 16.0], "range_without_RPBE": [0.7, 1.4, 1.4]}}}, "in_rev-vdW-DF2": {"apart": {"Co(iPr-dad)2*": "no bond to the slab", "Co(CH3CH(CH3)NCHCNCH(CH3)CH3)(iPr-dad)*": "Co to 3 Co and 4 Si; N to 1 Si (×4); C to 1 Co and 1 Si", "H*": "H to 1 Co and 1 Si"}, "along_the_path": {"before": {"eV_against_the_top_on_the_structures_mesh": -0.84, "parting_C41–H42_Å": 1.1, "bonded": "C to 1 Si"}, "top": {"eV_against_the_top_on_the_structures_mesh": 0.0, "parting_C41–H42_Å": 1.47, "bonded": "C to 1 Si; H to 1 Co"}, "after": {"eV_against_the_top_on_the_structures_mesh": -0.77, "parting_C41–H42_Å": 3.15, "bonded": "C to 1 Si; H to 1 Co and 1 Si"}}, "at_the_top": {"bonds_to_the_slab_Å": {"C41–Si(s)": [1.96], "H42–Co(s)": [1.79]}, "own_bonds_Å": {"C2–C6": 1.53, "C6–C8": 1.53, "Co1–N12": 1.85, "C6–N12": 1.48, "N12–C13": 1.33, "C13–C15": 1.4, "Co1–N17": 1.85, "C15–N17": 1.34, "N17–C18": 1.48, "C18–C20": 1.53, "C18–C24": 1.53, "C28–C32": 1.53, "C32–C34": 1.53, "Co1–N38": 1.9, "C32–N38": 1.48, "N38–C39": 1.3, "C39–C41": 1.47, "Co1–N43": 1.86, "C41–N43": 1.37, "N43–C44": 1.47, "C44–C46": 1.53, "C44–C50": 1.52}, "bader_charge_e": -0.26, "bader_charges_e": {"Co1": 0.96, "C2": 0.02, "C6": 0.33, "C8": 0.01, "N12": -1.05, "C13": 0.48, "C15": 0.46, "N17": -1.04, "C18": 0.34, "C20": 0.02, "C24": 0.02, "C28": 0.02, "C32": 0.33, "C34": 0.01, "N38": -1.12, "C39": 0.58, "C41": -0.14, "N43": -1.0, "C44": 0.33, "C46": 0.02, "C50": 0.02}, "work_function_eV": {"clean": 5.15, "with_it": 3.61}, "d_band_centre_of_the_bonded_atoms_when_clean_eV": -1.25, "largest_move_of_a_slab_atom_Å": 0.15, "wavenumbers_cm-1": "1014i 34 38 39 44 52 54 63 69 75 84 89 95 111 126 141 152 161 176 186 193 218 224 228 229 235 245 254 256 270 273 287 304 327 331 349 356 386 393 407 432 435 456 487 491 517 520 535 580 589 595 626 682 690 737 791 821 824 833 852 855 864 895 901 902 905 913 920 925 928 932 939 956 1001 1012 1063 1066 1085 1099 1100 1108 1118 1122 1130 1134 1152 1154 1157 1162 1220 1260 1265 1277 1282 1289 1295 1297 1314 1320 1342 1343 1345 1346 1349 1362 1363 1365 1368 1380 1417 1419 1423 1424 1429 1429 1431 1432 1434 1441 1441 1446 1449 1450 1456 1460 1466 1475 1552 2779 2890 2900 2932 2934 2934 2937 2938 2940 2945 2946 2971 2995 2998 2999 3000 3004 3006 3007 3009 3014 3015 3015 3015 3019 3024 3025 3026 3031 3084 3117", "structure_Å": "Co1 0.00 0.00 4.25; C2 -2.76 -2.89 4.27; H3 -3.25 -3.49 3.49; H4 -3.44 -2.83 5.14; H5 -1.85 -3.41 4.59; C6 -2.47 -1.49 3.73; H7 -1.83 -1.60 2.83; C8 -3.75 -0.76 3.32; H9 -4.45 -0.68 4.17; H10 -4.26 -1.32 2.52; H11 -3.53 0.24 2.94; N12 -1.66 -0.70 4.68; C13 -2.22 -0.21 5.78; H14 -3.24 -0.45 6.08; C15 -1.39 0.68 6.48; H16 -1.61 1.08 7.46; N17 -0.26 0.97 5.81; C18 0.83 1.71 6.47; H19 1.13 2.49 5.76; C20 0.44 2.41 7.77; H21 -0.43 3.08 7.63; H22 1.28 3.02 8.11; H23 0.20 1.69 8.57; C24 2.03 0.78 6.68; H25 2.88 1.35 7.08; H26 1.77 -0.02 7.39; H27 2.33 0.32 5.73; C28 0.98 -2.83 5.43; H29 1.88 -2.35 5.84; H30 0.10 -2.28 5.80; H31 0.94 -3.86 5.80; C32 1.02 -2.83 3.90; H33 0.13 -3.37 3.52; C34 2.28 -3.55 3.40; H35 2.28 -3.70 2.31; H36 3.18 -2.99 3.68; H37 2.33 -4.55 3.86; N38 0.90 -1.45 3.40; C39 1.42 -1.07 2.27; H40 2.04 -1.72 1.65; C41 1.22 0.34 1.92; H42 2.43 0.63 1.14; N43 0.87 1.08 3.02; C44 0.78 2.54 2.82; H45 0.69 2.68 1.72; C46 2.08 3.23 3.25; H47 2.08 4.27 2.90; H48 2.95 2.73 2.80; H49 2.20 3.23 4.34; C50 -0.47 3.16 3.42; H51 -0.48 3.14 4.52; H52 -0.54 4.21 3.09; H53 -1.37 2.64 3.06; Si(s) 0.71 0.56 0.04; Co(s) 3.01 0.54 -0.54"}}, "notes": ["Co(iPr-dad)2* is taken as it lands from the gas, with no full bond from its Co to the slab. A form with one may be much lower, and may be the one in which it lands on another face.", "Whatever has over nine atoms other than H is in a wider cell than the rest. Each energy is taken against its own cell's clean slab.", "In RPBE the reactant lies above the free molecule at this structure, so that method's rates here mean little."], "run_times": ["a search for a fragment's poses with the learned potential PET-MAD (197 atoms): 2,518 s on 16 vCPUs (AMD EPYC).", "a search for a step's saddles with the learned potential PET-MAD (197 atoms): 3,200 s on 16 vCPUs (AMD EPYC).", "rev-vdW-DF2 search for a saddle and its ends in our DFT code, with the learned potential PET-MAD choosing the steps, 2 runs (197 atoms): 5,552 to 7,284 s each on 16 vCPUs (AMD EPYC, Intel Xeon).", "rev-vdW-DF2 relaxation of a slab in our DFT code (144 atoms): 66 s on 16 vCPUs (AMD EPYC).", "rev-vdW-DF2 single point on a slab in our DFT code, with a search for lower electronic states, 2 runs (144 atoms): 60 to 1,270 s each on 16 vCPUs (AMD EPYC).", "r²SCAN+rVV10 single point on a slab in our DFT code, with a search for lower electronic states, 2 runs (144 to 197 atoms): 393 to 1,060 s each on 16 vCPUs (AMD EPYC, Intel Xeon).", "optB88-vdW single point on a slab in our DFT code, with a search for lower electronic states, 2 runs (144 to 197 atoms): 122 to 172 s each on 16 vCPUs (AMD EPYC, Intel Xeon).", "RPBE single point on a slab in our DFT code, with a search for lower electronic states, 2 runs (144 to 197 atoms): 94 to 95 s each on 16 vCPUs (AMD EPYC).", "searches for saddles and their ends with a learned potential, and not DFT (197 atoms): 41 s on one shared H100.", "rev-vdW-DF2 single point on a slab in our DFT code, with a search for lower electronic states (197 atoms): 1,092 s on 32 vCPUs (Intel Xeon).", "a run of our DFT code that needed more memory, 9 runs (197 atoms): 349 to 4,643 s each on 16 vCPUs (AMD EPYC, Intel Xeon).", "rev-vdW-DF2 force constants of an adsorbate by finite differences in our DFT code, 9 runs (197 atoms): 1,643 to 4,724 s each on 32 vCPUs (AMD EPYC, Intel Xeon)."]}